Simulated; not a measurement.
{"formula": "Na2PuBr5", "space_group": "Cmcm", "property": "effective masses", "method": {"name": "r²SCAN+rVV10 without spin–orbit coupling or phonons, as the bare bands' conductivity masses, averaged over each edge's carriers at 300 K", "program": "The DFT code and BoltzTraP2 26.3.1"}, "notes": ["A carrier's mass is the harmonic mean over directions.", "The distance to the next band is the least at one k-point, among the states within 0.1 eV of the edge.", "A density-of-states mass is that of one band with both spins which would hold as many carriers.", "The moments are held in their order, which a real crystal may have lost at 300 K. Another order, even of nearly the same energy, can halve or double a heavy mass.", "Values are capped at 50 mₑ. A heavier mass is only rough, and the interpolation's noise can make it far too light.", "In reality an actinide's 5f bands are much changed by spin–orbit coupling and by correlation, which are left out, so the figures for any edge that is made of them are only a rough guide.", "Coordinates of k are in the reciprocal axes of the conventional cell.", "The remaining notes are on the crystal's structure and ground state.", "A partly filled 5f shell has several states in r²SCAN, and a calculation can end in one that is up to 0.1 eV per atom above the lowest, with another gap and another ranking of the magnetic orders.", "r²SCAN puts the filled 5f levels of plutonium too high and the empty ones too low, so the real gap may be much wider than r²SCAN's, as it was by 1.5 to 2 eV in our tests of three dioxides.", "r²SCAN+rVV10 can choose the wrong magnetic order, or give one to a crystal that really has none."], "caution": "Some of these results are doubtful; see the notes after them.", "values": {"electron_mass_mₑ": 10, "electron_masses_by_direction_mₑ": {"along a": 4.9, "along c": 11, "along b": "over 50"}, "electron_density_of_states_mass_mₑ": 6.8, "effective_density_of_conduction_states_at_300_K_per_cm3": 4.5e+20, "conduction_bottom_at": "zone-boundary point k = (0.5, 0.5, 0)", "distance_to_the_next_conduction_band_of_its_spin_eV": 0.0, "distance_to_the_conduction_bottom_of_the_other_spin_eV": 1.66, "hole_mass_mₑ": "over 50", "hole_masses_by_direction_mₑ": {"along a": 27, "along c": "over 50", "along b": "over 50"}, "hole_density_of_states_mass_mₑ": 17, "effective_density_of_valence_states_at_300_K_per_cm3": 1.7e+21, "valence_top_at": "zone-boundary point k = (0.5, 0.5, 0)", "distance_to_the_next_valence_band_of_its_spin_eV": 0.0, "distance_to_the_valence_top_of_the_other_spin_eV": 1.39}, "structure": {"cell": {"a": 5.751, "b": 13.723, "c": 14.216}, "sites": [["Na", "8f", 0, 0.1533, 0.0543], ["Pu", "4c", 0, 0.8013, 0.25], ["Br", "4c", 0, 0.2561, 0.25], ["Br", "8f", 0, 0.0469, 0.6198], ["Br", "8f", 0, 0.323, 0.584]], "relaxed_in": "r²SCAN+rVV10", "starting_structure": "a calculated one from the Alexandria database"}, "ground_state": {"method": "r²SCAN+rVV10", "program": "dft", "energy_above_hull_meV_per_atom": 77, "magnetic_order": "ferromagnetic", "kind_of_order_is_decided_in_this_method": false}, "notes_on_the_results": {"notes": ["Electrons, whose edge lies at the zone-boundary point k = (0.5, 0.5, 0): 4.89 mₑ along a, 10.6 along c and over 1200 along b, with a harmonic mean of 10.0. Their density-of-states mass, that of one band with both spins which would hold as many carriers as all their valleys do, is 6.83 mₑ. At the edge's own wavevector, the next band of its spin lies 0.06 eV higher. Among the states within 0.1 eV of the edge, that vertical distance falls to zero. The other spin's edge lies about 1.66 eV higher.", "Holes, whose edge lies at the zone-boundary point k = (0.5, 0.5, 0): 26.6 mₑ along a, 4400 along c and 26000 along b, with a harmonic mean of 79. Their density-of-states mass, that of one band with both spins which would hold as many carriers as all their valleys do, is 16.7 mₑ. Two bands of one spin meet at the edge, to within 5 meV. The other spin's edge lies about 1.39 eV lower.", "HSE06 puts the valence top at Γ, so the holes' masses may differ from these.", "The gap of these bands, 0.94 eV, is well under HSE06's, 3.50, so their edges may be other states than the real ones, or have other shapes.", "The remaining notes are on the crystal's structure and ground state.", "The ground state's moments on plutonium are the spins alone, without the orbital moments that spin–orbit coupling brings. The real moments on plutonium, and their order, may be quite different, or they may vanish.", "The magnetic order is undecided, since the lowest states are too close to rank with confidence."], "on_the_method": {"known_error": "We have no test on magnets or on bands as narrow as its electrons' and holes', whose masses depend strongly on the functional, and whose real carriers often hop as small polarons."}}, "run_times": {"this_property": ["r²SCAN+rVV10 single point with band energies, 5 runs (16 atoms, 80 k-points, spin-polarised): from 56 s (bands at 2 k-points) to 4.0 min (bands at 320 k-points) on 16 vCPUs (Intel Xeon), summing to 11 min.", "BoltzTraP2, band interpolation and Boltzmann transport (16 atoms, 10 bands, 93 irreducible k-points): 3 s on 4 vCPUs (Intel Xeon).", "Together these used 2.9 vCPU-hours."]}}